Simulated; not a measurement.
{"formula": "Ca5Mg19Si12", "space_group": "P-62m", "property": "plasma frequency and Fermi velocity", "method": {"name": "r²SCAN", "program": "The DFT code and BoltzTraP2 26.3.1", "known_error": "In our tests on 28 metals, its plasma frequencies missed the measured ones by 13% in the median and were mostly too high, most of all in the magnets Fe and FeSn, at 1.7 and 2.6 times the measured."}, "notes": ["BoltzTraP2 interpolated the bands from 88 irreducible k-points. The sums over the Fermi surface are at 300 K, without spin–orbit coupling. The plasma frequency is Drude's, unscreened. All electrons are taken to have one mean free path λ, which isn't calculated. Correlations that make electrons heavier are left out."], "caution": "Some of these results are doubtful; see the notes after them.", "values": {"plasma_frequency_eV": 0.96, "rms_fermi_velocity_1e5_m_per_s": 3.01, "resistivity_times_mean_free_path_1e-16_ohm_m2": 172, "lowest_plasma_frequency_eV": 0.7, "highest_plasma_frequency_eV": 1.35, "resistivity_times_mean_free_path_along_best_axis_1e-16_ohm_m2": 89.2, "resistivity_times_mean_free_path_along_worst_axis_1e-16_ohm_m2": 321}, "structure": {"cell": {"a": 14.374, "c": 4.29}, "sites": [["Ca", "2c", "1/3", "2/3", 0], ["Ca", "3g", 0.1825, 0, 0.5], ["Mg", "1a", 0, 0, 0], ["Mg", "3f", 0.5514, 0, 0], ["Mg", "3g", 0.7164, 0, 0.5], ["Mg", "6j", 0.175, 0.8001, 0], ["Mg", "6k", 0.1252, 0.4793, 0.5], ["Si", "3f", 0.359, 0, 0], ["Si", "3f", 0.8257, 0, 0], ["Si", "6k", 0.1687, 0.6824, 0.5]], "relaxed_in": "r²SCAN", "starting_structure": "a calculated one from the Open Quantum Materials Database"}, "ground_state": {"method": "r²SCAN", "program": "dft", "energy_above_hull_meV_per_atom": 39, "magnetic_order": "none"}, "notes_on_the_results": {"notes": ["The plasma frequency is 0.70 eV in the ab plane and 1.35 along c, with a root mean square of 0.96. On their own k-mesh, these sums have 0.083 states per eV and atom at the Fermi level.", "The resistivity times λ is 321 × 10⁻¹⁶ Ω m² in the ab plane and 89.2 along c, with a harmonic mean of 172.", "In this method it has few carriers, whose number rests on a slight overlap of the bands, so these figures are only rough."]}, "run_times": {"this_property": ["r²SCAN single point with band energies, 5 runs (36 atoms, 81 k-points): from 17 s (bands at 24 k-points) to 5.0 min (bands at 320 k-points) on 16 vCPUs, summing to 9.0 min.", "BoltzTraP2, band interpolation and Boltzmann transport, 3 runs (36 atoms): from 2 s (11 bands, 88 irreducible k-points) to 4 s (11 bands, 40 irreducible k-points) on 4 vCPUs (AMD EPYC), summing to 9 s.", "Together these used 2.4 vCPU-hours."]}}